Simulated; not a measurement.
{"formula": "La4V5Si4O22", "space_group": "P-1", "property": "a calculation that gave no result", "of": {"calculation": "the phonons' Boltzmann equation", "settings": {"functional": "r2SCAN+U", "temperature": 300, "grain": 100}}, "method": {"name": "the phonons' Boltzmann equation, for the crystal as relaxed in r²SCAN+U (U = 1 eV on V)", "program": "dft"}, "notes": ["The remaining notes are on the crystal's structure and ground state.", "In our tests on oxides, the gap in r²SCAN with a U missed measured ones by 0.5 eV on average, and was about as often too wide as too narrow.", "r²SCAN+U can choose the wrong magnetic order, or give one to a crystal that really has none.", "With a U, an order of the d orbitals can distort a crystal far more than it really does."], "caution": "Some of these results are doubtful; see the notes after them.", "structure": {"cell": {"a": 5.643, "b": 7.293, "c": 11.143, "alpha": 80.27, "beta": 89.89, "gamma": 67.6}, "sites": [["La", "2i", 0.1386, 0.714, 0.2578], ["La", "2i", 0.4241, 0.1439, 0.2521], ["V", "1a", 0, 0, 0], ["V", "1b", 0, 0, 0.5], ["V", "1c", 0, 0.5, 0], ["V", "1d", 0.5, 0, 0], ["V", "1e", 0.5, 0.5, 0], ["Si", "2i", 0.2024, 0.5918, 0.7306], ["Si", "2i", 0.3621, 0.2771, 0.5431], ["O", "2i", 0.0127, 0.4487, 0.1837], ["O", "2i", 0.0777, 0.8202, 0.6593], ["O", "2i", 0.1503, 0.6991, 0.0139], ["O", "2i", 0.1991, 0.1334, 0.5808], ["O", "2i", 0.2363, 0.0431, 0.8705], ["O", "2i", 0.2629, 0.4317, 0.6392], ["O", "2i", 0.2752, 0.9577, 0.1279], ["O", "2i", 0.3169, 0.3805, 0.4032], ["O", "2i", 0.3358, 0.8541, 0.4117], ["O", "2i", 0.361, 0.2879, 0.0197], ["O", "2i", 0.4627, 0.5489, 0.8105]], "relaxed_in": "r²SCAN+U (U = 1 eV on V)", "starting_structure": "a calculated one from the Materials Project"}, "ground_state": {"method": "r²SCAN+U", "program": "dft", "energy_above_hull_meV_per_atom": 0, "magnetic_order": "ferromagnetic", "kind_of_order_is_decided_in_this_method": false}, "notes_on_the_results": {"notes": ["The conductivity isn't settled, since the fitted force constants miss the cubic forces by 25.4%, where the limit is 25%. That is a failure of the fit, which in a magnet or a metal can come of the electrons changing their state as the atoms move.", "The remaining notes are on the crystal's structure and ground state.", "The crystal's relaxation began in space group C2/m with 35 atoms in the primitive cell, and didn't keep that symmetry.", "The magnetic order is undecided, since the lowest states are too close to rank with confidence."]}, "run_times": {"this_calculation": ["Drawing of randomly displaced supercells: 8 s on 4 vCPUs (Intel Xeon).", "r²SCAN+U single point, 139 runs (spin-polarised): from 3.9 min (105 atoms, 18 k-points) to 53 min (175 atoms, 18 k-points) on 16 vCPUs, summing to 30 h.", "r²SCAN+U single point, 7 runs (175 atoms, spin-polarised): from 7.2 min (15 k-points) to 29 min (18 k-points) on 32 vCPUs (AMD EPYC), summing to 2.2 h.", "PBEsol+U single point, 4 runs (35 atoms, spin-polarised): from 16 s (24 k-points) to 58 s (105 k-points) on 16 vCPUs (AMD EPYC), summing to 2.3 min.", "PBEsol+U search for the lowest filling of the orbitals (35 atoms, 6 k-points, spin-polarised, light settings): 5.2 min on 4 vCPUs (AMD EPYC).", "PBEsol+U relaxation (35 atoms, 48 k-points, spin-polarised, 9 steps): 2.9 min on 16 vCPUs (AMD EPYC).", "PBEsol+U single point with band energies, 3 runs (35 atoms, 105 k-points, spin-polarised): from 46 s (bands at 15 k-points) to 1.7 min (bands at 195 k-points) on 16 vCPUs (AMD EPYC), summing to 3.8 min.", "PBEsol+U DFPT permittivity and Born charges with their ground state (35 atoms, 105 k-points, 192-point k-mesh for the density and further k-points of its own for the field's response, spin-polarised): 44 min on 32 vCPUs (AMD EPYC).", "phono3py, harmonic phonons, after a fit of force constants to given forces (35 atoms, 147 q-points): 41 min on 32 vCPUs (Intel Xeon).", "Together these used 603 vCPU-hours."]}}